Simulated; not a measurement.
{"formula": "CaPO3", "space_group": "P2_1/c", "property": "spin–orbit splittings at the band edges", "method": {"name": "r²SCAN with spin–orbit coupling", "program": "dft", "known_error": "In our tests on 11 semiconductors with no atom heavier than tellurium, r²SCAN's split-off energies were typically 5% under the measured ones (in Carrier and Wei, arXiv:cond-mat/0403409), while its gaps are usually too narrow, and its spin splittings have had only one test against measurement (Sakano et al., arXiv:1205.3005)."}, "notes": ["The bands, and so the gap, were made self-consistent with spin–orbit coupling, with no atom moved.", "The crystal has an inversion, which with time reversal keeps every level twofold, so no band's spins are split.", "Coordinates of k are in the reciprocal axes of the conventional cell.", "The remaining notes are on the crystal's structure and ground state.", "The gap in r²SCAN is typically 20 to 30% too narrow, by our tests."], "structure": {"cell": {"a": 5.927, "b": 5.381, "c": 10.55, "beta": 114.09}, "sites": [["Ca", "4e", 0.2104, 0.0534, 0.1851], ["P", "4e", 0.3378, 0.5775, 0.417], ["O", "4e", 0.1836, 0.6944, 0.4877], ["O", "4e", 0.1801, 0.1284, 0.8204], ["O", "4e", 0.443, 0.7523, 0.3398]], "relaxed_in": "r²SCAN", "starting_structure": "a calculated one from the Alexandria database"}, "values": {"r²SCAN_gap_without_the_coupling_eV": 6.02, "r²SCAN_gap_with_the_coupling_eV": 6.02, "valence_top_at": "zone-boundary point k = (0.5, 0, 0)", "conduction_bottom_at": "near k = (0.1, 0, 0.13)", "valence_spin_splitting_meV": 0, "valence_spin_splitting_coefficient_α_eV_Å": 0, "conduction_spin_splitting_meV": 0, "conduction_spin_splitting_coefficient_α_eV_Å": 0}, "ground_state": {"method": "r²SCAN", "program": "dft", "energy_above_hull_meV_per_atom": 107, "magnetic_order": "none"}, "notes_on_the_results": {"notes": ["Without the coupling, neither edge is a threefold level that lies clear of the other bands, so no split-off energy is given."]}, "run_times": {"this_property": ["r²SCAN+SOC single point with band energies (20 atoms, 36 k-points, with a search for the band edges over many further k-points): 15 s on 16 vCPUs (AMD EPYC)."]}}